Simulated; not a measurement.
{"formula": "Pd5Si", "space_group": "Cmcm", "property": "optical response and colour of a metal", "method": {"name": "r²SCAN", "program": "dft", "known_error": "In our tests on 21 metals, its reflectance near 633 nm missed the measured one by 4 percentage points in the median, but by 19 to 28 in copper, TiN and AuAl₂, and in an earlier test by 38 in VN."}, "notes": ["The spectrum is that of independent particles, without local fields or spin–orbit coupling. The free electrons' damping isn't calculated, but taken as 0.1 eV. The transitions between bands are smeared by 0.1 eV, and their lifetimes, which would smooth peaks and dips, are left out.", "A reflectance is a flat surface's at normal incidence, and the colour is that of its mirror reflection in daylight. They and ε are means over polarisations. The film is free-standing and has that mean ε, and the sunlight is AM1.5G. The sphere is far smaller than the wavelength, and a value for a range is a mean over photon energy.", "The lowest plasmon is taken as the first energy at which ε₁ rises through zero with an ε₂ under 2, or under 5 if that zero is sharp."], "caution": "The crystal's structure or ground state is in some doubt; see the notes after the results.", "values": {"unscreened_plasma_energy_of_free_electrons_eV": 4.39, "least_unscreened_plasma_energy_over_polarisations_eV": 4.12, "polarisation_of_plasmon_and_onset": "along c", "lowest_plasmon_eV": null, "interband_onset_eV": null, "reflectance_percent": {"450 nm": 55, "550 nm": 61, "633 nm": 64, "650 nm": 64}, "permittivity_at_633_nm": {"ε1": -9.2, "ε2": 19}, "interband_ε2": {"0.5 eV": 99, "0.75 eV": 55, "1 eV": 43, "1.25 eV": 33, "1.5 eV": 25, "2 eV": 18, "3 eV": 11, "5 eV": 4.9}, "plasmonic_quality_−ε1/ε2_at_633_nm": 0.49, "colour_CIELAB": {"L*": 82, "a*": 1, "b*": 5, "C*": 5}, "sunlight_absorbed_by_an_opaque_piece_percent": 34, "daylight_through_a_10_nm_film_percent": 26, "width_of_hyperbolic_range_eV": 0.0, "absorption_of_a_small_sphere_in_water_um2_per_um3": {"400 to 700 nm": 19, "700 to 1350 nm": 4.3}, "mean_interband_ε2_from_800_to_2500_nm": 46}, "structure": {"cell": {"a": 2.911, "b": 15.833, "c": 7.603}, "sites": [["Pd", "4a", 0, 0, 0], ["Pd", "4c", 0, 0.3901, 0.25], ["Pd", "4c", 0, 0.5697, 0.25], ["Pd", "8f", 0, 0.1797, 0.0549], ["Si", "4c", 0, 0.7655, 0.25]], "relaxed_in": "r²SCAN", "starting_structure": "a calculated one from the Alexandria database"}, "ground_state": {"method": "r²SCAN", "program": "dft", "energy_above_hull_meV_per_atom": 72, "magnetic_order": "none"}, "notes_on_the_results": {"notes": ["The free electrons' plasma energy is 4.39 eV (4.3 along a, 4.1 along b and 4.7 along c). The plasmon is given for light polarised along c, where the crystal conducts best. That polarisation's ε₁ first rises through zero at 5.74 eV, but with an ε₂ of 4.2 that is too damped to count as a plasmon. With such a loss a zero counts only if its width is under a fifth of its energy, and this one's width is 3.18 eV. That polarisation has no plasmon up to 24 eV.", "For light polarised along c, the ε₂ of the transitions between bands is already over 1 at 0.3 eV, the lowest energy that is looked at, so no onset is given.", "The absorption of a small sphere of it in water has no strong, clear peak between 0.5 and 5 eV, but rises to 85 μm² per μm³ by 5 eV. The sphere's plasmon needs ε₁ near −3.5 and a small ε₂.", "From 5.33 eV to 5.81 eV, ε₁ is negative for one polarisation and positive for another, and that is the widest of several such stretches. But to count as hyperbolic it has to be larger in size than ε₂ in both, and no such range is 0.05 eV wide. Within that stretch it comes nearest at 5.55 eV, where ε is 0.46 + 3.9i along a, −0.36 + 5.0i along b and −0.48 + 4.3i along c.", "The remaining notes are on the crystal's structure and ground state.", "Another structure of this formula, one built by analogy with a form of Pd₅Ge, in space group C2/m, lies 62 meV per atom below the crystal."]}, "run_times": {"this_property": ["r²SCAN single point with independent-particle optics (12 atoms, 320 k-points, 160-point k-mesh for the optics, 201 bands, k·p interpolation between the k-points): 3.5 min on 4 vCPUs (Intel Xeon)."]}}